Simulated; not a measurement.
{"formula": "C2H8AsNO6", "space_group": "P2_1/c", "property": "spin–orbit splittings at the band edges", "method": {"name": "r²SCAN with spin–orbit coupling", "program": "dft", "known_error": "In our tests on 11 semiconductors with no atom heavier than tellurium, r²SCAN's split-off energies were typically 5% under the measured ones (in Carrier and Wei, arXiv:cond-mat/0403409), while its gaps are usually too narrow, and its spin splittings have had only one test against measurement (Sakano et al., arXiv:1205.3005)."}, "notes": ["The bands, and so the gap, were made self-consistent with spin–orbit coupling, with no atom moved.", "The crystal has an inversion, which with time reversal keeps every level twofold, so no band's spins are split.", "Coordinates of k are in the reciprocal axes of the conventional cell.", "The remaining notes are on the crystal's structure and ground state.", "In a crystal of molecules, the gap in r²SCAN+rVV10 was typically 35 to 45% narrower than by G₀W₀ in our tests."], "values": {"r²SCAN_gap_without_the_coupling_eV": 4.99, "r²SCAN_gap_with_the_coupling_eV": 4.99, "valence_top_at": "zone-boundary point k = (0.5, 0, 0)", "conduction_bottom_at": "Γ", "valence_spin_splitting_meV": 0, "valence_spin_splitting_coefficient_α_eV_Å": 0, "conduction_spin_splitting_meV": 0, "conduction_spin_splitting_coefficient_α_eV_Å": 0}, "structure": {"cell": {"a": 7.789, "b": 4.671, "c": 17.363, "beta": 91.82}, "sites": [["C", "4e", 0.2064, 0.2348, 0.0696], ["C", "4e", 0.2817, 0.1346, 0.4989], ["H", "4e", -0.0042, 0.2068, 0.8167], ["H", "4e", 0.091, 0.1158, 0.0524], ["H", "4e", 0.1708, 0.1037, 0.6114], ["H", "4e", 0.2619, 0.6687, 0.9266], ["H", "4e", 0.2814, 0.5884, 0.6486], ["H", "4e", 0.3845, 0.5927, 0.5647], ["H", "4e", 0.3698, 0.0828, 0.308], ["H", "4e", 0.4383, 0.1472, 0.1294], ["As", "4e", 0.25, 0.5319, 0.2944], ["O", "4e", 0.0902, 0.1112, 0.8487], ["O", "4e", 0.1786, 0.6612, 0.2105], ["O", "4e", 0.2094, 0.6082, 0.9781], ["O", "4e", 0.3465, 0.7231, 0.8513], ["O", "4e", 0.392, 0.2415, 0.7762], ["O", "4e", 0.3974, 0.2497, 0.965], ["N", "4e", 0.3332, 0.0372, 0.1057]], "relaxed_in": "r²SCAN+rVV10", "starting_structure": "a measured one from the Crystallography Open Database"}, "ground_state": {"method": "r²SCAN+rVV10", "program": "dft", "energy_above_hull_meV_per_atom": 103, "magnetic_order": "none"}, "notes_on_the_results": {"notes": ["Without the coupling, neither edge is a threefold level that lies clear of the other bands, so no split-off energy is given."]}, "run_times": {"this_property": ["r²SCAN single point, 2 runs (72 atoms): 14 s (18 k-points) and 45 s (70 k-points) on 16 vCPUs (Intel Xeon).", "r²SCAN single point with band energies, 2 runs (72 atoms, 18 k-points): 28 s (bands at 47 k-points) and 33 s (bands at 20 k-points) on 16 vCPUs (Intel Xeon).", "r²SCAN+SOC single point with band energies (72 atoms, 18 k-points, with a search for the band edges over many further k-points): 31 s on 16 vCPUs (Intel Xeon).", "Together these used 40 vCPU-minutes."]}}